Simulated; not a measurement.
{"formula": "Cu2CdSiTe4", "space_group": "I-42m", "property": "refractive index and optical absorption", "method": {"name": "r²SCAN+rVV10 by independent particles, moved to HSE06's gap, without excitons, local fields, phonons or spin–orbit coupling", "program": "dft", "known_error": "In our tests on 54 crystals with direct gaps over 1.2 eV, it missed the refractive index measured below the gap by 3% on average, while Abbe numbers were about a quarter too high, and absorption near the edge was often only half the measured."}, "notes": ["The onsets share the error of HSE06's gap. In our tests on 80 compounds of Cu or Ag, HSE06 missed the measured gap by 0.35 eV on average, and was usually too narrow.", "The remaining notes are on the crystal's structure and ground state.", "r²SCAN+rVV10 puts Cu's and Ag's filled d levels too high, so such a compound's gap is typically 0.6 to 1.1 eV too narrow, and can close.", "With spin–orbit coupling a gap in r²SCAN+rVV10 is usually too narrow, so it needn't be nearer the real one than the gap without."], "caution": "Some of these results are doubtful; see the notes after them.", "structure": {"cell": {"a": 6.117, "c": 11.784}, "sites": [["Cu", "4d", 0, 0.5, 0.25], ["Cd", "2a", 0, 0, 0], ["Si", "2b", 0, 0, 0.5], ["Te", "8i", 0.2299, 0.2299, 0.3651]], "relaxed_in": "r²SCAN+rVV10", "starting_structure": "a calculated one from the Materials Project"}, "values": {"refractive_index_at_long_wavelengths": 3.12, "electronic_permittivity": 9.72, "refractive_index_at_589_nm": 3.79, "refractive_index_at_589_nm_by_polarisation": {"across c": 3.72, "along c": 3.92}, "birefringence_at_long_wavelengths": 0.098, "birefringence_at_589_nm": 0.194, "abbe_number": null, "onset_of_direct_absorption_at_1_per_μm_eV": 1.37, "onset_above_band_gap_eV": 0.07, "onset_of_direct_absorption_at_10_per_μm_eV": 2.11, "direct_absorption_at_589_nm_per_μm": 10, "efficiency_of_an_ideal_solar_cell_0.5_μm_thick_by_direct_absorption_percent": 30.6}, "ground_state": {"method": "r²SCAN+rVV10", "program": "dft", "energy_above_hull_meV_per_atom": 6, "magnetic_order": "none"}, "notes_on_the_results": {"notes": ["Every transition is moved up by 0.55 eV, which makes the least direct gap 1.32 eV, as in HSE06. The band gap in HSE06 is 1.29 eV, and without phonons nothing is absorbed between the two.", "The transition across r²SCAN+rVV10's least direct gap, at Γ, is allowed: its Kane energy 2|p|²/m is 6.4 eV, as a mean over polarisations (5.8 across c and 7.7 along c). That is summed over the 3 transitions within about 0.03 eV of the lowest.", "The polarisations' onsets lie close together: their spread, from where one reaches 1 per μm to where all do, is 0.02 eV.", "Up to 8 eV, the mean ε₂, smoothed, has 5 peaks, of which the lowest in energy and the most prominent are 7.4 at 2.4 eV, 12 at 3.6 eV, 12 at 4.4 eV and 11 at 5.3 eV.", "Light of 589 nm lies above the direct gap, so the index there is the real part of a complex one, which we haven't tested and which can change fast with the wavelength. The mean index doesn't rise from 656 nm to 486, where it is 3.63 and 3.31, so it has no Abbe number.", "Sunlight (AM1.5G) offers 36.0 mA/cm² above the band gap of 1.29 eV, of which a film 500 nm thick on a mirror, with no reflection at its front, absorbs 33.4. With only the radiative loss of a perfect absorber with that gap, a film's efficiency would be 30.6%.", "Spin–orbit coupling, which is left out, narrows the least direct gap by 0.22 eV, and may move the onsets by as much."]}, "run_times": {"this_property": ["HSE06 single point with band energies (8 atoms, 75 k-points, bands at 3 k-points): 56 s on 16 vCPUs (AMD EPYC).", "r²SCAN+rVV10 single point with independent-particle optics, 2 runs (8 atoms, 147 k-points): 35 s (1 k-point for the optics, 13 empty bands) and 2.7 min (40 empty bands) on 4 vCPUs (AMD EPYC).", "Together these used 28 vCPU-minutes."]}}